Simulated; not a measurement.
{"formula": "Ti6Fe5Ge", "space_group": "Immm", "property": "electric field gradients and quadrupole couplings", "method": {"name": "r²SCAN", "program": "dft", "known_error": "In our tests on 74 crystals, none a known magnet or with a U, 83 quadrupole couplings lay typically 10% from the measured ones, but small ones can be far off, and in four salts with nearly degenerate d orbitals Fe's Mössbauer splittings were mostly 1.6 to 3 times too large."}, "notes": ["The gradients are for atoms at rest. Vzz is the tensor's principal value of largest size. A coupling is the size of eQVzz/h, for the isotope's tabulated quadrupole moment Q (Stone, IAEA, INDC(NDS)-0833, 2021). A site's number counts its element's sites in the structure's order.", "The gradients are those of the magnetic state, whose order, uneven filling of the orbitals or slight distortion can give a site a gradient or an asymmetry that the structure's symmetry forbids. Where it makes a site's atoms differ, the largest is given. An NQR line leaves out the hyperfine field of that order, which would split it.", "The remaining notes are on the crystal's structure and ground state.", "r²SCAN puts the magnetic metals Cr, Fe and Co too low in energy beside many of their compounds, so one that has been made can seem unstable, most of all where that element is among its competing phases.", "r²SCAN can give a metal moments that are too large, or that the real one lacks, and can choose the wrong order."], "caution": "Some of these results are doubtful; see the notes after them.", "structure": {"cell": {"a": 4.278, "b": 6.091, "c": 12.826}, "sites": [["Ti", "4g", 0, 0.2377, 0], ["Ti", "8l", 0, 0.2545, 0.3294], ["Fe", "2b", 0, 0.5, 0.5], ["Fe", "4i", 0, 0, 0.1676], ["Fe", "4j", 0.5, 0, 0.3383], ["Ge", "2c", 0.5, 0.5, 0]], "relaxed_in": "r²SCAN", "starting_structure": "a calculated one from the Alexandria database"}, "values": {"sites": {"Ti1": {"Vzz_1e21_V_per_m2": 1.65, "asymmetry": 0.84, "Vzz_axis": "along a", "isotope": "49Ti", "quadrupole_coupling_size_MHz": 9.87, "highest_NQR_line_MHz": 1.95}, "Ti2": {"Vzz_1e21_V_per_m2": 1.56, "asymmetry": 0.14, "Vzz_axis": "along its bonds to Fe and Ge", "isotope": "49Ti", "quadrupole_coupling_size_MHz": 9.31, "highest_NQR_line_MHz": 1.99}, "Fe1": {"Vzz_1e21_V_per_m2": 2.3, "asymmetry": 0.02}, "Fe2": {"Vzz_1e21_V_per_m2": null}, "Fe3": {"Vzz_1e21_V_per_m2": -0.8, "asymmetry": 0.17}, "Ge": {"Vzz_1e21_V_per_m2": 1.06, "asymmetry": 0.33, "isotope": "73Ge", "quadrupole_coupling_size_MHz": 5.0, "highest_NQR_line_MHz": 0.826}}}, "ground_state": {"method": "r²SCAN", "program": "dft", "energy_above_hull_meV_per_atom": 48, "magnetic_order": "ferrimagnetic"}, "notes_on_the_results": {"notes": ["In 10²¹ V/m², Vzz comes out as −0.19 (asymmetry 0.68) at Fe2. That isn't given as a value, since it changes much with the k-points.", "At Fe1, Fe3 and Ge, a coarser mesh of k-points may change the gradient by up to a quarter, or by 0.04 × 10²¹ V/m² where it is small.", "Where the asymmetry is near 1, Vzz's sign and axis say little."]}, "run_times": {"this_property": ["r²SCAN single point with electric field gradients, 2 runs (12 atoms, spin-polarised): 30 s (540 k-points) and 51 s (1,125 k-points) on 16 vCPUs (AMD EPYC)."]}}